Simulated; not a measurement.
{"formula": "Nb2Cr3Mn", "space_group": "R-3m", "property": "plasma frequency and Fermi velocity", "method": {"name": "r²SCAN", "program": "The DFT code and BoltzTraP2 26.3.1", "known_error": "In our tests on 28 metals, its plasma frequencies missed the measured ones by 13% in the median and were mostly too high, most of all in the magnets Fe and FeSn, at 1.7 and 2.6 times the measured."}, "notes": ["BoltzTraP2 interpolated the bands from 644 irreducible k-points. The sums over the Fermi surface are at 300 K, without spin–orbit coupling, averaged over magnetic domains. The plasma frequency is Drude's, unscreened. All electrons are taken to have one mean free path λ, which isn't calculated. Correlations that make electrons heavier are left out.", "These are the figures of the magnetic order that is given, and can change much with that order.", "The remaining notes are on the crystal's structure and ground state.", "r²SCAN puts the magnetic metals Cr, Fe and Co too low in energy beside many of their compounds, so one that has been made can seem unstable, most of all where that element is among its competing phases.", "r²SCAN can give a metal moments that are too large, or that the real one lacks, and can choose the wrong order."], "caution": "The crystal's structure or ground state is in some doubt; see the notes after the results.", "values": {"plasma_frequency_eV": 3.54, "rms_fermi_velocity_1e5_m_per_s": 3.16, "resistivity_times_mean_free_path_1e-16_ohm_m2": 13.5, "lowest_plasma_frequency_eV": 3.31, "highest_plasma_frequency_eV": 3.65, "resistivity_times_mean_free_path_along_best_axis_1e-16_ohm_m2": 13.2, "resistivity_times_mean_free_path_along_worst_axis_1e-16_ohm_m2": 14.3, "spin_polarisation_of_current_percent": -12}, "structure": {"cell": {"a": 4.854, "c": 12.411}, "sites": [["Nb", "6c", 0, 0, 0.3765], ["Cr", "9d", 0.5, 0, 0.5], ["Mn", "3a", 0, 0, 0]], "relaxed_in": "r²SCAN", "starting_structure": "a calculated one from the Alexandria database"}, "ground_state": {"method": "r²SCAN", "program": "dft", "energy_above_hull_meV_per_atom": 133, "magnetic_order": "ferrimagnetic", "kind_of_order_is_decided_in_this_method": false}, "notes_on_the_results": {"notes": ["The plasma frequency is 3.65 eV in the ab plane and 3.31 along c, with a root mean square of 3.54.", "The resistivity times λ is 13.2 × 10⁻¹⁶ Ω m² in the ab plane and 14.3 along c, with a harmonic mean of 13.5.", "The mean plasma frequency is 2.35 eV for the majority spin and 2.65 eV for the minority spin, which add in squares. In these sums the two spins have 0.44 and 0.24 states per eV and atom, with root-mean-square velocities of 2.60 and 4.00 × 10⁵ m/s. With one relaxation time, the current's spin polarisation is 12%, in favour of the minority spin.", "The remaining notes are on the crystal's structure and ground state.", "The magnetic order is undecided, since the lowest states are too close to rank with confidence.", "In its magnetic order, a distortion strains the crystal by up to 2.9%, which is averaged out in the structure that is given."]}, "run_times": {"this_property": ["r²SCAN single point with band energies, 3 runs (6 atoms, 10×10×10 k-mesh, spin-polarised): from 17 s (bands at 251 k-points) to 29 s (bands at 320 k-points) on 16 vCPUs, summing to 66 s.", "BoltzTraP2, band interpolation and Boltzmann transport, 2 runs (6 atoms, 11 bands): 7 s (644 irreducible k-points) and 8 s (251 irreducible k-points) on 4 vCPUs (AMD EPYC).", "Together these used 19 vCPU-minutes."]}}